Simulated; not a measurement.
{"what": "Modifying a surface, as before an etch: added F, on bare Nb(110)", "coverage": "24 F atoms in the cell, which is 26.1 per nm², or 2 for each (1×1) cell of the unreconstructed face", "series": "The coverage changes, through 1, 3, 4, 6, 9, 12, 18 and 24 in the cell.", "method": "Plane-wave PAW DFT in our DFT code, with a smooth cutoff centred on 570 eV, a shifted 3×4 mesh, a dipole correction, and Gaussian smearing of 0.2 eV, extrapolated to zero. Slabs and gases were relaxed in r²SCAN+rVV10. RPBE and rev-vdW-DF2 are single points on the r²SCAN+rVV10 structures and lattice, and of those only rev-vdW-DF2 has dispersion. The cell keeps the untreated lattice, so a modified layer can be strained. Energies have no zero-point, thermal or spin–orbit terms, and none is a barrier. Each slab's energy had a search for lower electronic states, spin-polarised ones included. Each gas is the lowest of a few shapes, in each functional's own lowest spin, which needn't be the measured ground state.", "starting_surface": "Nb₆₀, over 92.1 Å². The slab was cut from the bulk crystal, with 5 atomic layers. The lowest 2 are held at the bulk's places.", "search": "Basin hopping with short anneals, on the learned potentials PET-MAD-XS and PET-MAD-S (1.6), which have no spin, tried 26,119 structures, with the added atoms on the surface, in its bonds and beneath it. From the lowest, 200 more were tried on another learned potential. The lowest structures at a neighbouring coverage (after a further search) and with other added elements were also tried here, first on a learned potential. The surface's own atoms could move, but none was added or lost. A structure didn't count if a molecule had come off, if two like added atoms had bonded, if one lay among the held atoms, or if it stood over 6 Å above the starting top. DFT calculated 20 of them and relaxed 17, with PET-MAD-S choosing the optimiser's steps. DFT ranked them without spin, apart from the few that had a search for lower states, and then tried 18 of the others again with spin. The lowest in this cell needn't be the real surface's form, nor one that it can reach.", "known_errors": "This kind's check against measurements passed for structures, and missed for energies and levels. In r²SCAN+rVV10, 25 bond lengths of adatoms on metals, Si and Ge were off by a mean 1.3% (0.03 Å), and the commonest site was right in all 30 layers, though for I on Ni(100) the lowest structure was a rebuilt one, and not the measured overlayer. It overbound H, O, Cl and I on metals by a mean 12% of the bond to the free atom (0.41 eV in 14 cases, against a mark of 8%), and by 28% in the four with a halogen. On those 14, rev-vdW-DF2 erred by 12% and RPBE by 5%. They take the lowest calculated coverage, which can be below the measured one. In r²SCAN+rVV10, eight changes of a work function, ionisation energy or electron affinity were off by a mean 38% (0.51 eV, against a mark of 25%), and 11 of 12 measured signs were right. The largest error was 87% (2.6 eV), for O on diamond, where the search found a rebuilt layer that the real surface needn't have. Against nine measured enthalpies of reactions among main-group gases, the bare electronic energies were off by a mean 2% (0.16 eV) in r²SCAN+rVV10, 8% in RPBE, 5% in rev-vdW-DF2 and 2% in HSE06. Against four of tungsten's fluorides, which also lack spin–orbit coupling, r²SCAN+rVV10 overbound by a mean 7% (0.9 eV). Removal energies haven't been checked against measurements, and aren't etch rates. They can jump by several eV between coverages, with how well the hole heals. Of about 1,600 whose remaining atoms another calculation also reached, a fifth were over 10% lower with the rest in its lowest known form. RPBE's removal energies can be far below the others'. In one test each on Si, TiN and HfO₂, relaxing the slabs in RPBE at its own volume raised them by 1, 5 and 19% (up to 0.65 eV), which closed under a fifth of that difference. A second search, twice as hard and from another seed, ended over 0.05 eV a cell above or below the first in 3 of 78 plain overlayers, and in 33 of 76 rebuilt layers. Those 33 differed by a median 3% of the mean reaction energy (0.04 eV), and four by over 10%. On the same structures and one k-point, VASP differed from our DFT code by a mean 0.7% in both 173 reaction energies (0.01 eV) and 100 removal energies (0.03 eV). Lower structures can still have been missed. A rebuilt layer's shift of levels depends on the structure that its search ended in, which all the methods share. In 76 such layers a second search moved it by a mean 22% (0.24 eV) in r²SCAN+rVV10, and by up to 2 eV, with a change of sign. It moved 78 plain overlayers' shifts by a mean 4%, and seven of those by 0.05 to 0.5 eV.", "lowest_structure_in_r²SCAN+rVV10": "Back bonds broken in the cell: 11. Added atoms that lie beneath a neighbour: 3. Atoms other than H, N, O, S and halogens that lie over 1.2 Å from the starting places that they best match: 2 Nb (up to 4.3 Å; 2 lifted by over 1.5 Å, and at most 3.9).", "reaction_energies_eV (negative is downhill)": [{"reaction": "1/2 F₂(g) → F(surface)", "mean_from_the_starting_surface": {"r²SCAN+rVV10": -4.48, "RPBE": -3.85, "rev-vdW-DF2": -4.18}, "methods_on_its_sign": "they agree", "mean_from_18_to_24_in_the_cell": {"r²SCAN+rVV10": -3.95, "RPBE": -3.42, "rev-vdW-DF2": -3.71}}, {"reaction": "F(g) → F(surface)", "mean_from_the_starting_surface": {"r²SCAN+rVV10": -5.34, "RPBE": -4.83, "rev-vdW-DF2": -5.35}, "methods_on_its_sign": "they agree"}, {"reaction": "HF(g) → F(surface) + 1/2 H₂(g)", "mean_from_the_starting_surface": {"r²SCAN+rVV10": -1.67, "RPBE": -1.15, "rev-vdW-DF2": -1.47}, "methods_on_its_sign": "they agree"}], "taking_off_an_atom": {"about": "The energy to take one atom of the surface into the gas, alone or with ligands from within 5 Å. PET-MAD-S ranked up to 12 unlike atoms that have enough within that reach, mostly with only their own and the nearest others, and DFT relaxed what the easiest of those left behind. That had no further search, so each value is an upper bound on its reaction's energy in this cell. A lone atom was taken from a modified site. Bonds and moves are net changes, since a like atom can drop into the hole. Only these products were tried.", "from_this_surface": [{"leaves_as": "NbF₄(g)", "its_unpaired_electrons_in_r²SCAN+rVV10": 1, "energy_eV": {"r²SCAN+rVV10": 2.47, "RPBE": 1.24, "rev-vdW-DF2": 2.21}, "methods_on_the_sign": "they agree", "bonds_cut": {"Nb–F": 2}, "its_ligands": "It had 4 of its 4 ligands already.", "atoms_tried": 9, "largest_move_of_the_rest_Å": 0.43}, {"leaves_as": "NbF₃(g)", "its_unpaired_electrons_in_r²SCAN+rVV10": 2, "energy_eV": {"r²SCAN+rVV10": 4.81, "RPBE": 4.16, "rev-vdW-DF2": 4.78}, "methods_on_the_sign": "they agree", "bonds_cut": {"Nb–F": 3}, "net_bonds_gained_by_the_rest": {"Nb–F": 1}, "its_ligands": "It had 3 of its 3 ligands already.", "atoms_tried": 9, "largest_move_of_the_rest_Å": 2.35}, {"leaves_as": "NbF₅(g)", "its_unpaired_electrons_in_r²SCAN+rVV10": 0, "energy_eV": {"r²SCAN+rVV10": 1.18, "RPBE": 0.03, "rev-vdW-DF2": 0.88}, "methods_on_the_sign": "too near zero to tell", "bonds_cut": {"Nb–F": 2}, "net_bonds_gained_by_the_rest": {"Nb–F": 1}, "its_ligands": "It had 5 of its 5 ligands already.", "atoms_tried": 9, "largest_move_of_the_rest_Å": 3.19}], "from_the_starting_surface": [{"leaves_as": "Nb(g)", "its_unpaired_electrons_in_r²SCAN+rVV10": 5, "energy_eV": {"r²SCAN+rVV10": 8.08, "RPBE": 7.62, "rev-vdW-DF2": 8.63}, "methods_on_the_sign": "they agree", "bonds_cut": {"Nb–Nb": 6}, "atoms_tried": 2, "largest_move_of_the_rest_Å": 0.13}]}, "the_modified_layer": {"about": "All in r²SCAN+rVV10, as means over each group. For the surface's own atoms, two numbers are the values before and after the modification. Bonds are judged by distance. A back bond joins two of the starting surface's atoms, other than H and terminal groups, and counts as broken once it's 25% longer or another atom has gone into it. ICOHP (more negative for a stronger covalent bond, and not a bond energy) and the bond order ICOBI come from our DFT code's own, still provisional projection, and compare only between bonds of the same elements. Bader's charges are left out where their basins are in doubt. Löwdin's depend on the projection, and show only trends.", "added_atoms": [{"atoms": "8 F, bonded to 3 Nb", "height_over_those_Å": 1.26, "Bader_charge_e": -0.74, "Löwdin_charge_e": -0.44, "F–Nb": {"length_Å": 2.192, "range_Å": [2.06, 2.29], "ICOHP_eV": -2.38, "ICOBI": 0.25}}, {"atoms": "8 F, bonded to 1 Nb", "height_over_those_Å": 0.37, "Bader_charge_e": -0.6, "Löwdin_charge_e": -0.37, "F–Nb": {"length_Å": 1.847, "ICOHP_eV": -6.8, "ICOBI": 0.89}}, {"atoms": "4 F, bonded to 2 Nb", "height_over_those_Å": 0.91, "Bader_charge_e": -0.72, "Löwdin_charge_e": -0.47, "F–Nb": {"length_Å": 2.092, "range_Å": [2.02, 2.14], "ICOHP_eV": -3.23, "ICOBI": 0.35}}, {"atoms": "2 F, bonded to 3 Nb, with at least one of those over 0.6 Å above it", "height_over_those_Å": 0.59, "Bader_charge_e": -0.77, "Löwdin_charge_e": -0.46, "F–Nb": {"length_Å": 2.204, "range_Å": [2.08, 2.31], "ICOHP_eV": -2.34, "ICOBI": 0.24}}, {"atoms": "1 F, bonded to 4 Nb", "height_over_those_Å": 0.61, "Bader_charge_e": -0.79, "Löwdin_charge_e": -0.44, "F–Nb": {"length_Å": 2.318, "range_Å": [2.2, 2.51], "ICOHP_eV": -1.71, "ICOBI": 0.18}}, {"atoms": "1 F, bonded to 2 Nb, with at least one of those over 0.6 Å above it", "height_over_those_Å": -0.09, "Bader_charge_e": -0.72, "Löwdin_charge_e": -0.48, "F–Nb": {"length_Å": 2.098, "range_Å": [2.0, 2.2], "ICOHP_eV": -3.37, "ICOBI": 0.36}}], "lowest_and_highest_added_atom_over_the_starting_top_Å": [-0.62, 5.67], "mean_distance_to_the_nearest_like_added_atom_Å": {"F": 2.61}, "the_surface's_atoms": [{"atoms": "3 Nb, bonded to 1 F of the added atoms", "rise_Å": 0.01, "Bader_charge_e": [0.1, 0.18], "change_of_Löwdin_charge_e": 0.07, "back_bonds_an_atom": {"before": 8.0, "kept": 7.3, "broken": 0.7}, "kept_back_bonds": {"to": "Nb", "length_Å": [2.84, 2.878], "ICOHP_eV": [-1.87, -1.81], "ICOBI": [0.461, 0.465]}}, {"atoms": "1 Nb, bonded to 2 F of the added atoms", "rise_Å": -0.05, "Bader_charge_e": [0.1, 0.25], "change_of_Löwdin_charge_e": 0.18, "back_bonds_an_atom": {"before": 8.0, "kept": 7.0, "broken": 1.0}, "kept_back_bonds": {"to": "Nb", "length_Å": [2.843, 2.893], "ICOHP_eV": [-1.86, -1.71], "ICOBI": [0.454, 0.443]}}, {"atoms": "5 Nb, bonded to 3 F of the added atoms", "rise_Å": 0.07, "Bader_charge_e": [-0.11, 0.67], "change_of_Löwdin_charge_e": 0.56, "back_bonds_an_atom": {"before": 6.0, "kept": 5.8, "broken": 0.2, "new": {"Nb": 0.2}}, "kept_back_bonds": {"to": "Nb", "length_Å": [2.826, 2.84], "ICOHP_eV": [-2.13, -1.86], "ICOBI": [0.603, 0.526]}}, {"atoms": "5 Nb, bonded to 4 F of the added atoms", "rise_Å": 0.11, "Bader_charge_e": [-0.1, 1.02], "change_of_Löwdin_charge_e": 0.79, "back_bonds_an_atom": {"before": 6.0, "kept": 5.0, "broken": 1.0, "new": {"Nb": 0.2}}, "kept_back_bonds": {"to": "Nb", "length_Å": [2.823, 2.893], "ICOHP_eV": [-2.12, -1.67], "ICOBI": [0.602, 0.494]}}, {"atoms": "2 lifted Nb, bonded to 6 F of the added atoms", "rise_Å": 3.87, "Bader_charge_e": [-0.1, 3.12], "change_of_Löwdin_charge_e": 2.08, "back_bonds_an_atom": {"before": 6.0, "kept": 0.0, "broken": 6.0}}], "broken_back_bonds_in_the_cell": 11}, "levels_eV": {"work_function_before_and_after": {"r²SCAN+rVV10": [4.69, 5.46], "RPBE": [4.38, 5.18], "rev-vdW-DF2": [4.72, 5.54]}, "its_change": {"r²SCAN+rVV10": 0.77, "RPBE": 0.8, "rev-vdW-DF2": 0.82}}, "other_structures": {"others_that_r²SCAN+rVV10_relaxed_to_within_0.01_to_0.2_eV_a_cell": 1, "some_with_other_sites_or_bonds (which needn't be the next lowest)": [{"r²SCAN+rVV10_energy_above_this_one_eV_a_cell": 0.21, "added_atoms": "8 F bonded to 3 Nb; 7 F bonded to 1 Nb; 4 F bonded to 2 Nb; 2 F bonded to 2 Nb, with at least one of those over 0.6 Å above it; 2 F bonded to 3 Nb, with at least one of those over 0.6 Å above it; 1 F bonded to 5 Nb. Broken bonds of the surface's own: 11."}, {"r²SCAN+rVV10_energy_above_this_one_eV_a_cell": 0.26, "added_atoms": "8 F bonded to 3 Nb; 7 F bonded to 1 Nb; 4 F bonded to 2 Nb; 2 F bonded to 2 Nb, with at least one of those over 0.6 Å above it; 1 F bonded to 1 Nb, with at least one of those over 0.6 Å above it; 1 F bonded to 3 Nb, with at least one of those over 0.6 Å above it; 1 F bonded to 4 Nb, with at least one of those over 0.6 Å above it. Broken bonds of the surface's own: 11."}]}, "structure": {"about": "Relaxed in r²SCAN+rVV10, in Cartesian Å, and without its 36 deepest atoms.", "cell": [[10.925, 0.0, 0.0], [-3.973, 8.427, 0.0], [0.0, 0.0, 29.0]], "added": ["F -1.12 6.58 16.89", "F 2.12 7.06 16.82", "F 4.28 7.96 15.36", "F 5.75 0.79 15.27", "F 7.82 5.78 15.12", "F -0.62 4.72 14.90", "F -1.87 8.16 14.75", "F 0.48 7.07 14.66", "F 2.72 5.75 14.56", "F 2.61 7.99 13.15", "F -1.54 6.23 12.94", "F 4.68 6.55 12.73", "F 6.16 2.21 12.71", "F 8.86 0.89 12.69", "F 9.15 3.60 12.69", "F -3.61 7.87 12.68", "F 6.62 4.95 12.66", "F 0.76 2.21 12.64", "F 0.92 4.93 12.63", "F 3.19 0.92 12.61", "F 3.63 3.73 12.54", "F 5.18 0.20 11.19", "F 2.80 5.41 10.72", "F 0.21 6.62 10.60"], "others": ["Nb -1.38 6.41 15.09", "Nb 2.53 7.52 15.08", "Nb 7.16 0.74 11.38", "Nb -0.73 4.91 11.34", "Nb 7.37 3.47 11.32", "Nb 4.35 2.15 11.32", "Nb 1.77 3.56 11.31", "Nb 4.95 5.06 11.30", "Nb 7.81 6.32 11.30", "Nb 5.56 7.79 11.28", "Nb 1.60 0.74 11.28", "Nb -1.00 2.16 11.28", "Nb -1.48 7.01 9.07", "Nb 5.45 0.07 9.01", "Nb 3.95 7.09 9.01", "Nb 5.96 2.81 8.97", "Nb 0.48 2.80 8.96", "Nb 8.91 4.21 8.96", "Nb 8.45 1.39 8.96", "Nb 6.43 5.63 8.95", "Nb 2.94 1.43 8.94", "Nb -3.96 8.41 8.94", "Nb 1.04 5.53 8.94", "Nb 3.51 4.13 8.92"]}, "run_times": ["r²SCAN+rVV10 relaxation of the starting surface in our DFT code, with other functionals' single points (60 atoms): 4,044 s on 16 vCPUs (Intel Xeon).", "r²SCAN+rVV10 relaxations of a gas in our DFT code, with other functionals' single points, 8 runs (1 to 6 atoms): 29 to 1,851 s each on 8 vCPUs (AMD EPYC, AMD EPYC 9755, Intel Xeon Platinum 8488C).", "relaxations with the treatment undone, on the learned potential PET-MAD-S (1.6): 35 s on 32 vCPUs (Intel Xeon 6975P-C).", "r²SCAN+rVV10 relaxations of the surfaces that products leave behind, in our DFT code, with other functionals' single points, 2 runs (59 to 79 atoms): 915 to 4,419 s each on 32 vCPUs (AMD EPYC).", "basin hopping on the learned potentials PET-MAD-XS and PET-MAD-S (1.6), 3 runs (84 atoms): 1,918 to 2,114 s each on 16 vCPUs (AMD EPYC, Intel Xeon).", "random changes to structures, with no calculation: 6 s on 4 vCPUs (AMD EPYC).", "relaxations with a learned potential, and not DFT, 3 runs (84 atoms): 2 to 50 s each on one shared H100.", "r²SCAN+rVV10 relaxations of a coverage's candidates in our DFT code, with other functionals' single points, 2 runs (84 atoms): 5,321 to 10,867 s each on 32 vCPUs (AMD EPYC).", "a look for atoms to remove, on the learned potential PET-MAD-S (1.6): 64 s on 32 vCPUs (AMD EPYC 9755)."]}